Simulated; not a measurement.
{"formula": "Nd3Te4", "space_group": "I-43d", "property": "relaxed structure and ground state", "method": {"name": "PBEsol", "program": "VASP 6.6.1", "in_general": "The crystal is relaxed with density functional theory in VASP, a plane-wave PAW code, using PBEsol, a GGA functional, with spin. DFT starts from a learned potential's guess (PET-MAD or PET-OMat) where that lies near the starting structure, and from the starting structure too where the guess goes far. A few collinear magnetic orders are tried wherever a moment survives, and the relaxation keeps the starting symmetry unless such an order lowers it. All this is at 0 K, for perfectly ordered crystals, without zero-point energy, spin–orbit coupling, a Hubbard U or long-range dispersion forces. VASP gives the energies, forces and stresses, and our own optimiser moves the atoms and the cell, with the stress corrected for the finite cutoff.", "caveats": ["Holding 4f in the core can leave false steps in formation energy against La and Lu, which keep it in the valence. We haven't measured them in PBEsol. A frozen 4f shell overstates the lanthanides' contraction. In our r²SCAN tests against measured cells, insulators' volumes were typically 2% too large with Pr or Nd and 1 to 2% too small with Dy to Tm, against 0.5% too large with Y, La or Lu.", "Our PAW files hold the 4f electrons of Nd in the core, as those of a trivalent ion, so its 4f moments and levels are left out unless a method treats that shell by name."]}, "notes": ["Nd is calculated as trivalent, with its 4f electrons held in the core, so their moment and levels are left out.", "Holding 4f in the core can leave false steps in formation energy against La and Lu, which keep it in the valence. We haven't measured them in PBEsol. A frozen 4f shell overstates the lanthanides' contraction. In our r²SCAN tests against measured cells, insulators' volumes were typically 2% too large with Pr or Nd and 1 to 2% too small with Dy to Tm, against 0.5% too large with Y, La or Lu."], "values": {"volume_Å3_per_atom": 29.52, "density_g_per_cm3": 7.58, "formation_energy_eV_per_atom": -1.463, "band_gap_eV": 0.0, "magnetic_order_without_4f_moments": "none"}, "structure": {"cell": {"a": 9.385}, "sites": [["Nd", "12a", 0.375, 0, 0.25], ["Te", "16c", 0.0759, 0.0759, 0.0759]], "relaxed_in": "PBEsol", "starting_structure": "a measured one from the Crystallography Open Database", "before_relaxation": {"space_group": "I-43d", "cell": {"a": 9.43}, "sites": [["Nd", "12a", 0.375, 0, 0.25], ["Te", "16c", 0.083, 0.083, 0.083]]}}, "measured": ["Measured at an unlisted temperature: a = 9.430 Å (Inorganic Materials (USSR) 2, 1506, 1966; COD 1539507). The relaxed volume is 1.4% smaller. In the measured cell, the relaxed fractional coordinates put every atom within 0.12 Å of its measured place."], "notes_on_the_results": {"notes": ["Relaxed Nd₃Te₄: space group I-43d, 14 atoms in the primitive cell, 29.52 Å³ per atom, 7.58 g/cm³", "Neighbours: Nd has 8 Te (4 at 3.17 and 4 at 3.33 Å). Te has 6 Nd (3 at 3.17 and 3 at 3.33 Å).", "Formation energy: −1.463 eV per atom, from double hcp Nd (space group P6_3/mmc) and trigonal Te (space group P3_121).", "Magnetism: no moments. No lower state came from starting with parallel spins. Nd's 4f moment is left out, since its 4f electrons are held in the core.", "Band gap (PBEsol): none, so it is a metal. The density of states at the Fermi level, averaged over about 0.1 eV, is 0.69 per eV per atom."]}, "run_times": {"this_calculation": ["VASP, PBEsol single point, 4 runs (14 atoms): from 25 s (3×3×3 k-mesh, spin-polarised, light settings) to 54 s (4×4×4 k-mesh, spin-polarised, light settings) on 16 vCPUs, summing to 2.6 min.", "The learned potential PET-OMat, finite-difference Hessian to precondition DFT's relaxation (14 atoms): 8 s on 4 vCPUs (Intel Xeon).", "VASP, PBEsol relaxation (14 atoms, 4×4×4 k-mesh, 2 steps): 91 s on 16 vCPUs (AMD EPYC).", "VASP, PBEsol single point with band energies (14 atoms, 5×5×5 k-mesh, bands at 32 k-points): 1.7 min on 16 vCPUs (AMD EPYC).", "Together these used 94 vCPU-minutes."]}}